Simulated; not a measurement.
{"formula": "Cs3Hg2SnBr9", "space_group": "P-3m1", "property": "plasma frequency and Fermi velocity", "method": {"name": "r²SCAN+rVV10", "program": "The DFT code and BoltzTraP2 26.3.1", "known_error": "In our tests on 28 metals, its plasma frequencies missed the measured ones by 13% in the median and were mostly too high, most of all in the magnets Fe and FeSn, at 1.7 and 2.6 times the measured."}, "notes": ["BoltzTraP2 interpolated the bands from 131 irreducible k-points. The sums over the Fermi surface are at 300 K, without spin–orbit coupling. The plasma frequency is Drude's, unscreened. All electrons are taken to have one mean free path λ, which isn't calculated. Correlations that make electrons heavier are left out."], "caution": "Some of these results are doubtful; see the notes after them.", "values": {"plasma_frequency_eV": 1.18, "rms_fermi_velocity_1e5_m_per_s": 5.26, "resistivity_times_mean_free_path_1e-16_ohm_m2": 206, "lowest_plasma_frequency_eV": 1.09, "highest_plasma_frequency_eV": 1.35, "resistivity_times_mean_free_path_along_best_axis_1e-16_ohm_m2": 179, "resistivity_times_mean_free_path_along_worst_axis_1e-16_ohm_m2": 222}, "structure": {"cell": {"a": 7.927, "c": 9.707}, "sites": [["Cs", "1a", 0, 0, 0], ["Cs", "2d", "1/3", "2/3", 0.3278], ["Hg", "2d", "1/3", "2/3", 0.8386], ["Sn", "1b", 0, 0, 0.5], ["Br", "3e", 0.5, 0, 0], ["Br", "6i", 0.1678, 0.8322, 0.6683]], "relaxed_in": "r²SCAN+rVV10", "starting_structure": "a calculated one from the Alexandria database"}, "ground_state": {"method": "r²SCAN+rVV10", "program": "dft", "energy_above_hull_meV_per_atom": 34, "magnetic_order": "none"}, "notes_on_the_results": {"notes": ["The plasma frequency is 1.09 eV in the ab plane and 1.35 along c, with a root mean square of 1.18. On their own k-mesh, these sums have 0.068 states per eV and atom at the Fermi level.", "The resistivity times λ is 222 × 10⁻¹⁶ Ω m² in the ab plane and 179 along c, with a harmonic mean of 206.", "In this method it has few carriers, whose number rests on a slight overlap of the bands, so these figures are only rough."]}, "run_times": {"this_property": ["r²SCAN+rVV10 single point with band energies, 5 runs (15 atoms, 100 k-points): from 16 s (bands at 60 k-points) to 65 s (bands at 320 k-points) on 16 vCPUs (Intel Xeon), summing to 2.9 min.", "BoltzTraP2, band interpolation and Boltzmann transport, 3 runs (15 atoms, 2 bands): from 2 s (24 irreducible k-points) to 2 s (131 irreducible k-points) on 4 vCPUs (AMD EPYC), summing to 6 s.", "Together these used 47 vCPU-minutes."]}}